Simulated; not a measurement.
{"formula": "RbCoInCl6", "space_group": "C2", "property": "effective masses", "method": {"name": "r²SCAN+U+rVV10 without spin–orbit coupling or phonons, as the bare bands' conductivity masses, averaged over each edge's carriers at 300 K", "program": "The DFT code and BoltzTraP2 26.3.1"}, "notes": ["A carrier's mass is the harmonic mean over directions.", "The distance to the next band is the least at one k-point, among the states within 0.1 eV of the edge.", "A density-of-states mass is that of one band with both spins which would hold as many carriers.", "Spin–orbit coupling on its heavy atoms can change the masses markedly.", "The moments are held in their order, which a real crystal may have lost at 300 K. Another order, even of nearly the same energy, can halve or double a heavy mass.", "Values are capped at 50 mₑ. A heavier mass is only rough, and the interpolation's noise can make it far too light.", "These masses can depend strongly on the U, and with the same U two codes differed by a quarter in one of our tests. Real carriers in such a crystal may hop as small polarons, which are left out.", "Coordinates of k are in the reciprocal axes of the conventional cell.", "The remaining notes are on the crystal's structure and ground state.", "The crystal's structure is within 0.1 Å of space group P312.", "In our tests on five chlorides and bromides, the gap in r²SCAN with a U was up to 1.5 eV too narrow.", "r²SCAN+U+rVV10 can choose the wrong magnetic order, or give one to a crystal that really has none.", "With a U, an order of the d orbitals can distort a crystal far more than it really does."], "caution": "Some of these results are doubtful; see the notes after them.", "values": {"electron_mass_mₑ": 7.8, "electron_masses_by_direction_mₑ": {"along b": 4.7, "along a": 5.8, "along c": "over 50"}, "electron_density_of_states_mass_mₑ": 4.9, "effective_density_of_conduction_states_at_300_K_per_cm3": 2.7e+20, "conduction_bottom_at": "zone-boundary point k = (0, 1, 0)", "distance_to_the_next_conduction_band_of_its_spin_eV": 0.7, "distance_to_the_conduction_bottom_of_the_other_spin_eV": 0.69, "hole_mass_mₑ": 8.2, "hole_masses_by_direction_mₑ": {"along b": 5.1, "along a": 6.6, "along c": "over 50"}, "hole_density_of_states_mass_mₑ": 6.9, "effective_density_of_valence_states_at_300_K_per_cm3": 4.6e+20, "valence_top_at": "near k = (0, 0, 0.2)", "distance_to_the_next_valence_band_of_its_spin_eV": 0.0, "distance_to_the_valence_top_of_the_other_spin_eV": 0.06}, "structure": {"cell": {"a": 6.413, "b": 11.168, "c": 7.248, "beta": 90.09}, "sites": [["Rb", "2a", 0, 0, 0], ["Co", "2b", 0, 0.6668, 0.5], ["In", "2b", 0, 0.3338, 0.5], ["Cl", "4c", 0.1263, 0.5043, 0.6993], ["Cl", "4c", 0.1763, 0.8143, 0.6959], ["Cl", "4c", 0.1892, 0.1819, 0.6966]], "relaxed_in": "r²SCAN+U+rVV10 (U = 2.3 eV on Co)", "starting_structure": "a calculated one from the Alexandria database"}, "ground_state": {"method": "r²SCAN+U+rVV10", "program": "dft", "energy_above_hull_meV_per_atom": 21, "magnetic_order": "ferromagnetic", "kind_of_order_is_decided_in_this_method": false}, "notes_on_the_results": {"notes": ["Electrons, whose edge lies at the zone-boundary point k = (0, 1, 0): 4.74 mₑ along b, 5.81 along a and 540 along c, with a harmonic mean of 7.79. Their density-of-states mass, that of one band with both spins which would hold as many carriers as all their valleys do, is 4.91 mₑ. At the edge's own wavevector, the next band of its spin lies 0.87 eV higher. Among the states within 0.1 eV of the edge, that vertical distance falls to about 0.70 eV. The other spin's edge lies about 0.69 eV higher.", "Holes, whose edge lies at a point near k = (0, 0, 0.2): 5.11 mₑ along b, 6.64 along a and 52 along c, with a harmonic mean of 8.21. Their density-of-states mass, that of one band with both spins which would hold as many carriers as all their valleys do, is 6.94 mₑ. At the edge's own wavevector, the next band of its spin lies 0.06 eV lower. Among the states within 0.1 eV of the edge, that vertical distance falls to zero. The other spin's edge lies about 0.06 eV lower.", "HSE06 puts the valence top at zone-boundary point k = (0, 0, 0.5), so the holes' masses may differ from these.", "The remaining notes are on the crystal's structure and ground state.", "The crystal's relaxation began in space group P312 with 9 atoms in the primitive cell, and didn't keep that symmetry.", "The magnetic order is undecided, since the lowest states are too close to rank with confidence.", "The gap depends on the order: in r²SCAN+U+rVV10 and on the same k-points, another state, with opposed spins and no net moment, has a gap that is 0.07 eV wider."], "on_the_method": {"known_error": "We have no test on magnets or on bands as narrow as its electrons' and holes', whose masses depend strongly on the functional and the U, and whose real carriers often hop as small polarons."}}, "run_times": {"this_property": ["r²SCAN+U+rVV10 single point with band energies, 6 runs (9 atoms, 180 k-points, spin-polarised): from 8 s (bands at 1 k-point) to 99 s (bands at 320 k-points) on 16 vCPUs, summing to 4.5 min.", "BoltzTraP2, band interpolation and Boltzmann transport (9 atoms, 6 bands, 364 irreducible k-points): 9 s on 4 vCPUs (AMD EPYC).", "Together these used 72 vCPU-minutes."]}}